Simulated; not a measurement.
{"material": "amorphous Sn₅₆In₂₄Si₁₂W₈ oxide", "nominal_atomic_percent": {"In": 8.11, "O": 66.22, "Si": 4.05, "Sn": 18.92, "W": 2.7}, "how_its_cells_were_made": "The learned potential PET-MAD-S 1.6 cooled 6 melts of about 100 atoms (starting temperature 3200 to 3800 K) at 69 to 83 K/ps, with its pressure corrected to DFT's, to 45% of their starting temperature, and then to 300 K in a few ps. VASP, in r²SCAN+rVV10 without spin, then relaxed each glass's atoms and volume at 0 K. Springs kept the hot anions from pairing. So fast a quench leaves more disorder than a real glass has, and the composition may really crystallise or unmix.", "cell": "Number 6 of 6. One cell's values scatter about the glass's.", "atoms_in_the_cell": {"In": 8, "O": 67, "Si": 4, "Sn": 19, "W": 3}, "structure": {"method": "A learned potential's quench, last relaxed in r²SCAN+rVV10 by our DFT code.", "cubic_cell_side_angstrom": 11.094, "positions_angstrom": {"In": [[0.69, 0.02, 5.64], [0.31, 6.38, 5.24], [11.0, 8.79, 8.08], [6.81, 4.52, 10.34], [2.04, 4.89, 2.63], [3.78, 0.95, 10.81], [1.67, 8.24, 2.77], [1.16, 1.54, 1.41]], "O": [[7.45, 9.91, 8.95], [0.89, 7.25, 6.98], [5.08, 4.85, 0.34], [0.41, 8.86, 1.03], [0.36, 3.02, 0.11], [5.39, 1.93, 0.8], [11.01, 8.12, 4.09], [4.69, 0.04, 8.81], [0.93, 3.05, 2.8], [5.8, 7.7, 1.96], [8.15, 4.47, 6.29], [5.75, 4.21, 8.45], [1.7, 4.49, 8.0], [10.78, 5.17, 3.63], [6.03, 3.82, 2.87], [6.28, 7.41, 7.59], [3.79, 1.75, 4.12], [8.0, 10.16, 0.43], [6.92, 1.38, 9.76], [11.0, 4.26, 6.09], [9.36, 8.02, 10.58], [10.26, 1.22, 4.52], [6.69, 1.2, 7.02], [8.51, 7.94, 4.63], [9.91, 1.73, 9.6], [0.81, 7.3, 9.57], [6.12, 8.04, 10.45], [1.66, 10.22, 3.99], [2.8, 4.15, 4.69], [6.44, 2.11, 4.62], [8.32, 3.21, 11.03], [5.16, 10.44, 0.32], [2.75, 3.82, 0.98], [2.12, 6.62, 4.25], [10.34, 0.6, 1.5], [5.48, 0.0, 3.21], [3.3, 5.4, 9.68], [9.35, 9.64, 2.68], [3.78, 2.96, 9.85], [8.97, 8.05, 7.67], [4.72, 7.7, 5.02], [10.09, 5.16, 0.43], [1.37, 6.51, 1.53], [7.51, 5.72, 3.55], [5.64, 4.94, 5.58], [3.64, 5.79, 7.03], [10.16, 10.03, 6.42], [3.69, 2.57, 6.67], [7.92, 10.75, 4.74], [3.39, 8.38, 8.1], [0.48, 2.16, 7.64], [8.94, 3.4, 3.47], [3.55, 7.78, 11.08], [6.46, 9.8, 6.65], [4.11, 5.71, 2.94], [1.75, 0.81, 10.5], [1.28, 10.55, 7.6], [10.57, 10.21, 9.65], [9.52, 7.17, 2.15], [7.52, 5.52, 0.97], [4.26, 10.43, 5.51], [3.54, 9.1, 2.23], [3.05, 0.79, 1.79], [7.8, 5.83, 9.05], [7.55, 1.35, 2.23], [1.46, 1.98, 5.25], [10.32, 4.26, 8.73]], "Si": [[2.95, 2.62, 5.22], [0.33, 3.76, 7.59], [3.65, 4.3, 10.86], [9.54, 8.2, 3.41]], "Sn": [[9.93, 9.91, 0.46], [6.88, 0.59, 0.54], [10.84, 3.17, 4.35], [9.08, 5.22, 2.29], [6.76, 5.5, 7.25], [7.22, 3.99, 4.6], [3.92, 5.9, 4.94], [7.75, 7.85, 9.3], [6.06, 0.25, 5.25], [3.76, 3.98, 8.03], [3.5, 10.7, 3.45], [8.4, 9.23, 6.11], [2.32, 6.69, 8.37], [4.74, 8.61, 6.72], [0.52, 0.69, 8.97], [5.4, 2.01, 2.82], [9.04, 0.46, 3.18], [5.91, 5.7, 2.15], [11.01, 7.0, 0.27]], "W": [[4.91, 8.57, 0.65], [6.42, 0.21, 8.49], [9.98, 3.38, 10.34]]}}, "density": {"method": "The volume that VASP's r²SCAN+rVV10 gave after the learned potential's quench.", "known_error": "It was 4% from the measured density (root mean square) in 45 oxide glasses and dense films.", "g_per_cm3": 5.97}, "thermal_conductivity": {"method": "Calculated by the harmonic theory of Allen and Feldman, in r²SCAN+rVV10 without spin, by our plane-wave PAW DFT code. That relaxed the cell's atoms again at its volume, to 0.003 eV/Å, and found its force constants by perturbation theory, at 500 eV and Γ. They were interpolated to 4×4×4 wavevectors, with the long-ranged forces of the Born charges. A mode's diffusivity sums its couplings to the others by the heat flux, and we gave that sum's delta function a Gaussian's standard deviation of 1.1 meV, which is four spacings of the lower half of the modes. The modes have Bose–Einstein statistics, and the structure is frozen at every temperature. Anharmonicity, the long free paths of sound waves, any electrons' heat and a film's interfaces are left out.", "known_error": "It usually reads low, and it failed its check on films. For about 55 bulk oxide glasses at room temperature, it gave a median 0.8 of the measured value, and 0.65 to 1.1 for eight in ten. About a quarter of those were measured as diffusivities, which we multiplied by our own heat capacities. For 19 oxide and nitride films the median was 0.8 too, but that range was 0.5 to 1.6, and it predicted the changes between one laboratory's films no better than assuming none. In–Zn and In–Ga–Zn oxides read 0.45 to 0.75, and no oxide of Hf or Zr could be checked. Other temperatures are nearly unchecked, and the cold values can be much lower still, as Si₃N₄'s was at 100 K.", "at_300_k_w_per_m_k": 0.655, "along_x_y_and_z_at_300_k_w_per_m_k": [0.614, 0.578, 0.774], "by_temperature_w_per_m_k": {"100 K": 0.376, "150 K": 0.49, "200 K": 0.566, "250 K": 0.618, "300 K": 0.655, "400 K": 0.701, "500 K": 0.727, "600 K": 0.742}}, "dielectric_response": {"method": "Perturbation theory in r²SCAN+rVV10 by our DFT code, on a shifted 2×2×2 mesh, with the ions' part from the harmonic modes at Γ. One soft mode can dominate that part in a cell.", "known_error": "These weren't themselves checked against measurements. In 356 oxide cells both constants were a median 2% above those of a method in VASP, whose static constant erred by about 25% against measured oxides. That one was 1.6 to 1.8 times too high for five of nine films with much La or Zr, and only 0.4 to 0.6 of the four highest measured constants, those of Nb₂O₅, SrTa₂O₆, LaLuO₃ and a bismuth borate.", "electronic_dielectric_constant": 3.82, "static_dielectric_constant": 11.6, "mean_born_charges_e": {"In": 3.4, "O": -1.97, "Si": 3.4, "Sn": 4.03, "W": 4.87}}, "run_times": ["r²SCAN+rVV10 relaxation, perturbation theory with a field and Allen–Feldman sums in our DFT code (101 atoms): 608 s on 16 vCPUs (AMD EPYC)."]}